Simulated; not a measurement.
{"formula": "Ho3Al5O12", "space_group": "Ia-3d", "property": "effective masses", "method": {"name": "r²SCAN without spin–orbit coupling or phonons, as the bare bands' conductivity masses, averaged over each edge's carriers at 300 K", "program": "Our DFT code and BoltzTraP2 26.3.1"}, "notes": ["The distance to the next band is the least at one k-point, among the states within 0.1 eV of the edge.", "Real 4f levels, which are left out, can lie within the gap, and then take the place of a band edge.", "The remaining notes are on the crystal's structure and ground state.", "Ho is calculated as trivalent, with its 4f electrons held in the core, so their moment and levels are left out. Its PAW file is pslibrary's, regenerated with an added f projector that was set by agreement with VASP.", "The gap in r²SCAN is usually too narrow, but the 4f levels that are left out, above all Pr's and Tb's, can really lie inside a wide gap, and make the real one narrower still."], "caution": "Some of these results are doubtful; see the notes after them.", "structure": {"cell": {"a": 11.963}, "sites": [["Ho", "24c", 0.125, 0, 0.25], ["Al", "16a", 0, 0, 0], ["Al", "24d", 0.375, 0, 0.25], ["O", "96h", 0.0304, 0.0513, 0.6491]], "relaxed_in": "r²SCAN", "starting_structure": "a calculated one from the Materials Project"}, "values": {"electron_mass_mₑ": 1.0, "electron_density_of_states_mass_mₑ": 1.0, "effective_density_of_conduction_states_at_300_K_per_cm3": 2.6e+19, "conduction_bottom_at": "Γ", "distance_to_the_next_conduction_band_eV": 0.27, "hole_mass_mₑ": 3.2, "hole_density_of_states_mass_mₑ": 5.1, "effective_density_of_valence_states_at_300_K_per_cm3": 2.9e+20, "valence_top_at": "Γ", "distance_to_the_next_valence_band_eV": 0.0}, "ground_state": {"method": "r²SCAN", "program": "our DFT code", "energy_above_hull_meV_per_atom": 0, "magnetic_order_without_4f_moments": "none"}, "notes_on_the_results": {"notes": ["Three bands meet at the valence top, to within 5 meV."], "on_the_method": {"known_error": "We have no test on bands as narrow as its holes', whose masses depend strongly on the functional, and whose real carriers often hop as small polarons."}}, "run_times": {"this_property": ["Our DFT code, r²SCAN single point with band energies, 6 runs (80 atoms, 3×3×3 k-mesh): from 8 s (bands at 8 k-points) to 3.4 min (bands at 320 k-points) on 16 vCPUs, summing to 8.1 min.", "BoltzTraP2, band interpolation and Boltzmann transport (80 atoms, 20 bands, 69 irreducible k-points): 4 s on 4 vCPUs (AMD EPYC).", "Together these used 2.2 vCPU-hours."]}}